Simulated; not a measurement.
{"formula": "AuSi", "space_group": "C2/m", "property": "Bader charges", "method": {"name": "r²SCAN, with Bader's analysis of the density", "program": "our DFT code", "known_error": "In our tests on over 100 crystals, our DFT code's and VASP's mean charges of an element differed by 0.01 e in the median, and by about 0.3 e at most, in perchlorates, where our DFT code's match a calculation with all the electrons."}, "notes": ["A Bader charge is not an oxidation state: in a salt it's usually smaller, and in an alloy it also counts how the atoms share the space.", "Our own script averages the atoms' charges, and gives any maximum of the density on a bond between two like atoms of a non-metal or metalloid to those atoms.", "Electrons between the atoms, as in an electride, count as an atom's unless the density has a maximum there.", "The values leave out spin–orbit coupling."], "caution": "The crystal's structure or ground state is in some doubt; see the notes after the results.", "structure": {"cell": {"a": 5.242, "b": 8.757, "c": 3.855, "beta": 120.46}, "sites": [["Au", "4g", 0, 0.2089, 0], ["Si", "4i", 0.3501, 0, 0.1482]], "relaxed_in": "r²SCAN", "starting_structure": "a calculated one from the Alexandria database"}, "values": {"mean_charges_e": {"Au": -0.61, "Si": 0.61}, "mean_basin_volumes_Å3": {"Au": 23.5, "Si": 14.6}}, "ground_state": {"method": "r²SCAN", "program": "our DFT code", "energy_above_hull_meV_per_atom": 27, "magnetic_order": "none"}, "notes_on_the_results": {"notes": ["The remaining notes are on the crystal's structure and ground state.", "Another structure of this formula, one from OQMD in space group Cmcm, lies 26 meV per atom below the crystal."]}, "run_times": {"this_property": ["Our DFT code, r²SCAN single point with Bader charges (4 atoms, 2,873 k-points): 12 s on 16 vCPUs (Intel Xeon)."]}}